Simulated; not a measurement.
{"formula": "Ta2O3(SeO4)2", "space_group": "R-3m", "property": "electric field gradients and quadrupole couplings", "method": {"name": "r²SCAN+rVV10", "program": "dft", "known_error": "In our tests on 74 crystals, 83 quadrupole couplings of various elements lay typically 10% from the measured ones, and within 25% four times in five, though small ones can be far off."}, "notes": ["The gradients are for atoms at rest. Vzz is the tensor's principal value of largest size. A coupling is the size of eQVzz/h, for the isotope's tabulated quadrupole moment Q (Stone, IAEA, INDC(NDS)-0833, 2021). A site's number counts its element's sites in the structure's order.", "Spin–orbit coupling is left out, which can move the gradients at and beside Ta. In our tests it moved some heavy elements' by next to nothing, and Bi's in Bi₂Se₃ by over half.", "The remaining notes are on the crystal's structure and ground state.", "In a wide-gap oxide of Ti, V, Nb, Ta, Mo or W, the gap in r²SCAN+rVV10 is typically 0 to 15% below the measured edge of absorption, by our tests."], "structure": {"cell": {"a": 5.44, "c": 24.887}, "sites": [["Ta", "6c", 0, 0, 0.1246], ["Se", "6c", 0, 0, 0.3822], ["O", "6c", 0, 0, 0.3184], ["O", "9d", 0.5, 0, 0.5], ["O", "18h", 0.1619, 0.8381, 0.5923]], "relaxed_in": "r²SCAN+rVV10", "starting_structure": "a calculated one, made by putting other elements into a structure from the Materials Project or the Crystallography Open Database and relaxing it with the learned potential PET-OMat"}, "values": {"sites": {"Ta": {"Vzz_1e21_V_per_m2": 3.58, "asymmetry": 0.0, "isotope": "181Ta", "quadrupole_coupling_size_MHz": 275, "highest_NQR_line_MHz": 58.9}, "Se": {"Vzz_1e21_V_per_m2": -11.3, "asymmetry": 0.0}, "O1": {"Vzz_1e21_V_per_m2": 19.7, "asymmetry": 0.0, "Vzz_axis": "along c (towards a neighbouring Se)", "isotope": "17O", "quadrupole_coupling_size_MHz": 12.2, "highest_NQR_line_MHz": 3.65}, "O2": {"Vzz_1e21_V_per_m2": 2.53, "asymmetry": 0.04, "Vzz_axis": "towards a neighbouring Ta", "isotope": "17O", "quadrupole_coupling_size_MHz": 1.57, "highest_NQR_line_MHz": 0.47}, "O3": {"Vzz_1e21_V_per_m2": 17.3, "asymmetry": 0.01, "Vzz_axis": "towards a neighbouring Se", "isotope": "17O", "quadrupole_coupling_size_MHz": 10.7, "highest_NQR_line_MHz": 3.22}}}, "ground_state": {"method": "r²SCAN+rVV10", "program": "dft", "energy_above_hull_meV_per_atom": 37, "magnetic_order": "none"}, "notes_on_the_results": {"notes": ["By Löwdin's projections, O1's p orbital along the axis of Vzz holds 1.32 electrons, and the two across it 1.78 each on average; O2's p orbital along the axis of Vzz holds 1.58 electrons, and the two across it 1.65 each on average; O3's p orbital along the axis of Vzz holds 1.40 electrons, and the two across it 1.80 each on average. These counts move charge from anions to cations, so they compare only between sites with like neighbours, and to about 0.03 electron. In our tests such counts followed large changes of a gradient, but not always those of about 10%."]}, "run_times": {"this_property": ["r²SCAN+rVV10 single point with electric field gradients (15 atoms, 196 k-points): 15 s on 4 vCPUs (AMD EPYC).", "r²SCAN+rVV10 single point (15 atoms, 196 k-points): 19 s on 4 vCPUs (AMD EPYC).", "Together these used 2.3 vCPU-minutes."]}}